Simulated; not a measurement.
{"formula": "MgZrNi", "space_group": "Cmcm", "property": "relaxed structure and formation energy", "method": {"name": "r²SCAN", "program": "dft", "known_error": "On alloys and other crystals with few anions or none in our tests, it missed measured formation enthalpies by 0.05 eV per atom and volumes by 1.5% on average. Its competing phases and elements may have used any of our builds. Put on one zero, their energies agreed within 0.13 meV per atom in nine of ten, but about one magnetic run in fifty ended in another state."}, "notes": ["A learned potential took the relaxation's first steps, and DFT finished it. No distortion of lower symmetry was looked for, except any that an order of spins or orbitals brings, so the crystal may be unstable against one.", "The hull is built from a list of measured and predicted phases of these elements, in the same method. Most of those were relaxed by a learned potential and then loosely by DFT, which in a few left the potential's cell as it was.", "In our tests the cohesive energies of 22 transition metals missed by 0.4 eV per atom on average, and a compound carries its elements' errors in proportion.", "The states at the Fermi level are averaged over about 0.1 eV.", "The formation energy is relative to hcp Mg, ω-Zr (lower in r²SCAN than its usual form) and ferromagnetic fcc Ni."], "structure": {"cell": {"a": 3.276, "b": 16.929, "c": 4.007}, "sites": [["Mg", "4c", 0, 0.2019, 0.25], ["Zr", "4c", 0, 0.4186, 0.25], ["Ni", "4c", 0, 0.0455, 0.25]], "relaxed_in": "r²SCAN", "before_relaxation": {"source": "a calculated one from the Alexandria database", "space_group": "P2_1/m", "cell": {"a": 3.273, "b": 4.093, "c": 8.538, "beta": 100.33}, "sites": [["Mg", "2e", 0.2017, 0.25, 0.4055], ["Zr", "2e", 0.4206, 0.25, 0.834], ["Ni", "2e", 0.0427, 0.25, 0.0905]]}}, "values": {"formation_energy_eV_per_atom": -0.3, "energy_above_hull_meV_per_atom": 9, "cohesive_energy_eV_per_atom": 4.32, "band_gap_eV": 0.0, "states_at_fermi_level_per_eV_per_atom": 0.48, "unenhanced_sommerfeld_coefficient_mJ_per_K2_per_mol_of_atoms": 1.13, "density_g_per_cm3": 5.21, "volume_Å3_per_atom": 18.52, "magnetic_order": "none", "dimensions_of_bonding": 3, "is_polar": false, "nearest_neighbours_Å": {"Ni–Ni": 2.53, "Mg–Ni": 2.65, "Zr–Ni": 2.66}, "neighbours": {"Mg": "1 Ni at 2.65 Å, 6 Mg (4 at 3.06 and 2 at 3.28 Å) and 4 Zr at 3.30 Å", "Zr": "6 Ni (4 at 2.66 and 2 at 2.70 Å), 4 Zr (2 at 3.28 and 2 at 3.41 Å) and 4 Mg at 3.30 Å", "Ni": "2 Ni at 2.53 Å, 1 Mg at 2.65 Å and 6 Zr (4 at 2.66 and 2 at 2.70 Å)"}, "lowest_mixture_of_other_formulas": [{"formula": "MgZr2Ni2", "space_group": "P4/mbm", "share_of_atoms": 0.833, "formation_energy_eV_per_atom": -0.37, "structure_is_from": "OQMD"}, {"formula": "Mg", "share_of_atoms": 0.167}], "energy_above_that_mixture_meV_per_atom": 9}, "notes_on_the_results": {"notes": ["The crystal's relaxation began in space group P2_1/m with 6 atoms in the primitive cell, and ended within 0.03 Å of the higher symmetry of space group Cmcm.", "No other structure of this formula was found to lie lower.", "No lower state came from starting with parallel or opposed spins."]}, "run_times": {"relaxation_and_ground_state": ["The learned potential PET-OMat, first guess at the structure, which DFT may not use (6 atoms): 8 s on 4 vCPUs (Intel Xeon).", "r²SCAN single point, 10 runs: from 6 s (6 atoms, 308 k-points, light settings) to 1.7 min (12 atoms, 160 k-points, spin-polarised, light settings) on 4 vCPUs, summing to 4.5 min.", "r²SCAN single point, 2 runs (spin-polarised, light settings): 5 s (6 atoms, 308 k-points) and 17 s (12 atoms, 162 k-points) on 16 vCPUs.", "r²SCAN relaxation (6 atoms, 360 k-points, 6 steps): 9 s on 16 vCPUs (Intel Xeon).", "r²SCAN relaxation (6 atoms, 780 k-points, 5 steps): 4 s on one H100 GPU.", "r²SCAN single point with band energies (6 atoms, 400 k-points, bands at 534 k-points): 24 s on 4 vCPUs (Intel Xeon 6975P-C).", "Together these used 28 vCPU-minutes and 4 s of an H100."]}}